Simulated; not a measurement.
{"formula": "Ce3CrN6", "space_group": "Cmc2_1", "property": "electric field gradients and quadrupole couplings", "method": {"name": "r²SCAN", "program": "dft", "known_error": "In our tests on 74 crystals, 83 quadrupole couplings of various elements lay typically 10% from the measured ones, and within 25% four times in five, though small ones can be far off."}, "notes": ["The gradients are for atoms at rest. Vzz is the tensor's principal value of largest size. A coupling is the size of eQVzz/h, for the isotope's tabulated quadrupole moment Q (Stone, IAEA, INDC(NDS)-0833, 2021). A site's number counts its element's sites in the structure's order.", "Spin–orbit coupling is left out, which can move the gradients at and beside Ce. In our tests it moved some heavy elements' by next to nothing, and Bi's in Bi₂Se₃ by over half.", "The remaining notes are on the crystal's structure and ground state.", "The gap in r²SCAN is typically 20 to 30% too narrow, by our tests."], "caution": "Some of these results are doubtful; see the notes after them.", "values": {"sites": {"Ce1": {"Vzz_1e21_V_per_m2": -4.35, "asymmetry": 0.08}, "Ce2": {"Vzz_1e21_V_per_m2": 14.8, "asymmetry": 0.94}, "Cr": {"Vzz_1e21_V_per_m2": -5.1, "asymmetry": 0.35, "isotope": "53Cr", "quadrupole_coupling_size_MHz": 18.5, "highest_NQR_line_MHz": 9.44}, "N1": {"Vzz_1e21_V_per_m2": -0.77, "asymmetry": 0.48, "Vzz_axis": "along c (towards a neighbouring Cr)", "isotope": "14N", "quadrupole_coupling_size_MHz": 0.383, "highest_NQR_line_MHz": 0.333}, "N2": {"Vzz_1e21_V_per_m2": -1.45, "asymmetry": 0.16, "Vzz_axis": "towards a neighbouring Cr", "isotope": "14N", "quadrupole_coupling_size_MHz": 0.718, "highest_NQR_line_MHz": 0.567}, "N3": {"Vzz_1e21_V_per_m2": -1.05, "asymmetry": 0.98, "isotope": "14N", "quadrupole_coupling_size_MHz": 0.521, "highest_NQR_line_MHz": 0.519}, "N4": {"Vzz_1e21_V_per_m2": 0.42, "asymmetry": 0.51, "Vzz_axis": "at 85° to its shortest bond (to Ce)", "isotope": "14N", "quadrupole_coupling_size_MHz": 0.208, "highest_NQR_line_MHz": 0.182}}}, "structure": {"cell": {"a": 9.1, "b": 11.562, "c": 5.462}, "sites": [["Ce", "4a", 0, 0.1046, 0], ["Ce", "8b", 0.1992, 0.3942, 0.0241], ["Cr", "4a", 0, 0.3047, 0.5791], ["N", "4a", 0, 0.2914, 0.2591], ["N", "4a", 0, 0.4427, 0.6923], ["N", "8b", 0.1469, 0.2416, 0.7279], ["N", "8b", 0.1599, 0.0083, 0.269]], "relaxed_in": "r²SCAN", "starting_structure": "a calculated one from the Alexandria database"}, "ground_state": {"method": "r²SCAN", "program": "dft", "energy_above_hull_meV_per_atom": 0, "magnetic_order": "none"}, "notes_on_the_results": {"notes": ["By Löwdin's projections, N1's p orbital along the axis of Vzz holds 1.33 electrons, and the two across it 1.35 each on average; N2's p orbital along the axis of Vzz holds 1.32 electrons, and the two across it 1.31 each on average; N3's p orbital along the axis of Vzz holds 1.32 electrons, and the two across it 1.32 each on average. These counts move charge from anions to cations, so they compare only between sites with like neighbours, and to about 0.03 electron. In our tests an imbalance of under 0.2 electron followed the gradient poorly.", "Where the asymmetry is near 1, Vzz's sign and axis say little."]}, "run_times": {"this_property": ["r²SCAN single point with electric field gradients (20 atoms, 128 k-points): 3.0 min on 4 vCPUs (Intel Xeon).", "r²SCAN single point (20 atoms, 128 k-points): 2.3 min on 4 vCPUs (Intel Xeon).", "Together these used 21 vCPU-minutes."]}}